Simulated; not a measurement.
{"formula": "Mg6NiCoO8", "space_group": "P4/mmm", "property": "band gap", "method": {"name": "HSE06, without phonons or spin–orbit coupling", "program": "dft", "known_error": "In our tests on 44 magnetic insulators of 3d metals, HSE06 missed the measured gap, mostly an edge of absorption, by 0.7 eV on average, and was usually too wide."}, "notes": ["Excitations within a partly filled d shell can absorb light far below this gap.", "The remaining notes are on the crystal's structure and ground state.", "r²SCAN+U can choose the wrong magnetic order, or give one to a crystal that really has none."], "caution": "The crystal's structure or ground state is in some doubt; see the notes after the results.", "values": {"band_gap_eV": 4.45, "gap_type": null, "least_direct_gap_eV": null, "sizes_of_the_largest_moments_within_atomic_spheres_μB": {"Co": 2.6, "Ni": 1.68}}, "structure": {"cell": {"a": 4.21, "c": 8.411}, "sites": [["Mg", "1a", 0, 0, 0], ["Mg", "1c", 0.5, 0.5, 0], ["Mg", "4i", 0, 0.5, 0.2516], ["Ni", "1b", 0, 0, 0.5], ["Co", "1d", 0.5, 0.5, 0.5], ["O", "2e", 0, 0.5, 0.5], ["O", "2f", 0, 0.5, 0], ["O", "2g", 0, 0, 0.2504], ["O", "2h", 0.5, 0.5, 0.2474]], "relaxed_in": "r²SCAN+U (U = 2.4 eV on Ni and 2.3 eV on Co)", "starting_structure": "a calculated one from the Materials Project"}, "ground_state": {"method": "r²SCAN+U", "program": "dft", "energy_above_hull_meV_per_atom": 5, "band_gap_eV": 3.38, "magnetic_order": "antiferromagnetic"}, "notes_on_the_results": {"notes": ["Whether the gap is direct is left open, since the calculated cell, of 32 atoms, is nearly 16 copies of a smaller one, whose bands it folds together.", "The remaining notes are on the crystal's structure and ground state.", "Another structure of this formula, one from the Materials Project in space group P4/mmm too but with its atoms arranged differently, lies 5 meV per atom below the crystal."]}, "run_times": {"this_property": ["HSE06 single point with band energies (32 atoms, 24 k-points, bands at 6 k-points, spin-polarised): 63 s on 16 vCPUs (AMD EPYC)."]}}